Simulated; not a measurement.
{"formula": "PmOI", "space_group": "P4/nmm", "property": "orbital make-up of the electronic states", "method": {"name": "r²SCAN+rVV10, with Löwdin's projections of the states", "program": "our DFT code", "known_error": "In our tests on 61 crystals, our DFT code and VASP agreed within 0.05 eV on a centre and 1 point on a share nine times in ten, but another choice of orbitals often changes a share by 10 to 60% of itself, and typically moves a centre by 0.1 eV, or by 0.3 for an early metal's d and 0.7 for a metal's p."}, "notes": ["Our DFT code projects the states on free atoms' orbitals, made orthogonal by Löwdin's method, and our own script averages over energy, so counts and shares are approximate.", "A shell's centre is the mean energy of the middle 80% of its filled states, over all its element's atoms, and its marks are the means around their 10% and 90% points. Its count includes its share of the bonds, so a formally empty shell has one too.", "What a shell has below the lowest energy that is counted, as in the 2s bands of N, O and F, is left out, so its count can be short.", "Energies are from the valence-band top, and states are counted down to −12 eV. A shell may have gaps between its marks, so its centre is a mean and needn't be a level. Weight in a distant band can pull a mark far out, and the centre too.", "The shares of the highest filled and the lowest empty state are means over any states that are degenerate with them. Those within 0.3 eV can differ, since a flatter band nearby can outweigh that state.", "The rest of the states lies in shells that aren't named, such as most elements' outer s, or in no orbital, as between the atoms. Most metals' empty p shells aren't projected on, so their neighbours' counts and shares take in part of that weight.", "The d shell of Pm is wide enough to take in part of the neighbours' states, so its weight in the filled states can be too high.", "These states are calculated without spin–orbit coupling, which would split I 5p.", "The remaining notes are on the crystal's structure and ground state.", "Pm is calculated as trivalent, with its 4f electrons held in the core, so their moment and levels are left out. Its PAW file is pslibrary's, regenerated with an added f projector that was set by agreement with VASP.", "The gap in r²SCAN+rVV10 is usually too narrow, but the 4f levels that are left out, above all Pr's and Tb's, can really lie inside a wide gap, and make the real one narrower still.", "With spin–orbit coupling a gap in r²SCAN+rVV10 is usually too narrow, so it needn't be nearer the real one than the gap without.", "The ground state's values with spin–orbit coupling are our DFT code's without it, plus the changes that VASP finds in r²SCAN, since our DFT code can't add it with our PAW files that hold 4f electrons in the core."], "caution": "The crystal's structure or ground state is in some doubt; see the notes after the results.", "values": {"filled_shells": {"Pm 5d": {"electrons_per_atom": 1.4, "centre_eV": -2.75, "lower_mark_eV": -5.4, "upper_mark_eV": -1.2}, "O 2p": {"electrons_per_atom": 4.8, "centre_eV": -2.44, "lower_mark_eV": -3.4, "upper_mark_eV": -1.1}, "I 5p": {"electrons_per_atom": 5.4, "centre_eV": -1.29, "lower_mark_eV": -2.7, "upper_mark_eV": -0.4}}, "shares_within_0.3_eV_of_the_valence_band_top_percent": {"I 5p": 86, "O 2p": 10, "Pm 5d": 3, "the rest": 1}, "shares_within_0.3_eV_of_the_conduction_band_bottom_percent": {"Pm 5d": 77, "O 2p": 4, "I 5p": 1, "the rest": 18}, "shares_of_the_highest_filled_state_percent": {"I 5p": 85, "O 2p": 12, "Pm 5d": 1, "the rest": 1}, "shares_of_the_lowest_empty_state_percent": {"Pm 5d": 78, "O 2p": 5, "I 5p": 1, "the rest": 17}}, "structure": {"origin_choice": 2, "cell": {"a": 4.034, "c": 9.208}, "sites": [["Pm", "2c", 0.25, 0.25, 0.1249], ["O", "2a", 0.75, 0.25, 0], ["I", "2c", 0.25, 0.25, 0.6712]], "relaxed_in": "r²SCAN+rVV10", "starting_structure": "a calculated one from the Alexandria database"}, "ground_state": {"method": "r²SCAN+rVV10", "program": "our DFT code", "energy_above_hull_meV_per_atom": 0, "magnetic_order_without_4f_moments": "none"}, "notes_on_the_results": {"notes": ["The remaining notes are on the crystal's structure and ground state.", "The ground state's band edges weren't searched for again with spin–orbit coupling, so its gap with that may be too wide."]}, "run_times": {"this_property": ["Our DFT code, r²SCAN+rVV10 single point with density of states (6 atoms, 108 k-points, 1,176-point k-mesh for the density of states): 7 s on 16 vCPUs (AMD EPYC)."]}}